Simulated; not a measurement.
{"film": "NiAl", "face": "NiAl(110)", "precursor": "Ni(dmap)2", "co_reactants": ["AlH(CH3)2"], "abbreviations": {"Hdmap": "1-dimethylamino-2-propanol, C5H13NO", "dmap": "1-dimethylamino-2-propoxide, C5H12NO"}, "about": "A calculated cycle of thermal atomic layer deposition (ALD), in growth on one face of the film itself, so it says nothing of nucleation on another material. Its values are calculated, and use a measurement only where they say so. The precursor and the process may never have been tried, and volatility wasn't calculated. * marks an adsorbed species, (g) a gas and (s) a solid. Formulas show which atoms are joined, and no multiple bonds.", "caveat": "In rev-vdW-DF2's tests of this slab with Cl, CO and an adatom, a finer k-mesh than the energies' moved an energy of adsorption by up to 0.02 eV (1.2%), a wider cell (where the site was the same) by 0.01 eV (1.1%), and more held layers by 0.04 eV (2.9%), where the percentages are of those energies' mean size.", "series": ["Thermal ALD on NiAl(110) with AlH(CH3)2, in which the metal's precursor changes", "Thermal ALD on NiAl(110) from Ni(dmap)2, in which the co-reactant changes", "Thermal ALD from Ni(dmap)2 and AlH(CH3)2, in which the film or its face changes"], "conditions": "Ni(dmap)2 at 10 Pa for 2 s, then AlH(CH3)2 at 100 Pa for 10 s, each followed by 5 s in vacuum. Single AlH(CH3)2 units are in equilibrium with larger molecules, which are taken to land as such units with no barrier.", "method": {"slab": "The slab was cut from the crystal at rev-vdW-DF2's lattice (a = 2.881 Å), and is 6.2 Å thick, with its lowest 50% of atoms held and Al and Ni outermost. In rev-vdW-DF2 it had the lowest surface energy of 8 endings of 5 low-index faces that aren't polar, each in its smallest cell, at chemical potentials midway between those of the film's equilibria with its two neighbouring solids.", "dft": "Plane-wave PAW DFT in our DFT code. Each adsorbed fragment and each step was calculated alone on a slab about 11 to 14 Å wide. Learned potentials proposed poses and paths, and rev-vdW-DF2 gave the structures and the adsorbates' harmonic vibrations. r²SCAN+rVV10, optB88-vdW and RPBE are single points on those. optB88-vdW is close kin to rev-vdW-DF2, so their agreement shows little. RPBE has no dispersion, and can leave a molecule unbound on those structures, which acts as a false barrier to its landing, so its kinetics means little for bulky precursors.", "network": "The steps were listed by rule: the loss of each ligand, the scissions of small fragments, chosen transfers of H and of ligands, and the ways to volatile products. A step outside that list may be faster. A metal complex or silane that any of our cycles doses is taken only in the pose in which it lands, even where a step makes it on the face. Some have a form that is lower by 0.2 to about 2 eV, so such a step can be far too slow. A larger ligand breaks down only by the one or two routes that a rough search with the learned potential PET-MAD found easiest, and takes H in one order. That choice matters: for one Ru precursor, adding other cycles' carbon fragments cut the growth 7 to 600 times, and the precursor's own deposition thousands of times. The co-reactant by itself runs on all this cycle's steps, which depend on the precursor's ligands, so its own deposit, and whether growth counts as self-limited, can differ greatly between cycles on one face.", "rates": "Harmonic transition-state theory, on the adsorbates' own modes less a saddle's lowest, with those under 50 cm⁻¹ raised to that, and ideal gases with their full entropy. There's no tunnelling, and equivalent paths count once. Diffusion and a molecule's landing in its adsorbed state are assumed to have no barrier. An atom joins or leaves a solid, with no barrier, as a bare adatom. On a flat face a lone one usually lies well above the solid, so the last ligand may leave more easily at a real step or island. A metal atom can also do so with one of the face's O, as at a kink, and in a further run with one halogen. Either can give etching, which may or may not be real. Where DFT's layers of a compound film's own elements, or of Al or Zn, gather into islands, atoms also pass straight between those and the solids, which can speed etching as well as growth, though a step's values are a lone adatom's. Other atoms first have to leave theirs.", "simulation": "Our own mean-field rate equations, with 15 sites a nm² and nothing fitted to measurements, ran from the clean face for up to 100 cycles. Residues can go on building up for thousands, so even a growth that isn't marked as still changing may later fall, or stop. By-products never return, one with a metal, Si or B but no C or H leaves no faster than its vapour pressure in that functional allows (where it isn't also a reactant, and the calculated solids and 100 Pa of O2 can make it up; RPBE's is often many powers of ten above the others', and can give false etching), and the face keeps its structure. In a cycle, residues stay on top and block the face, and a solid that their chemical potentials favour is only noted. The precursor was also run by itself, on the steps that all its cycles on this face share, and once more with its metal's carbides, nitrides, oxides and phosphides free to grow and one atomic layer of the film within reach. Any carbon of its own can also become graphite, with no barrier, in a third such run, and in no other. In those three its own O, and its N except on a nitride, are crowded as its other fragments are. No other solid has a surface of its own, so the model can miss the growth of an oxide that ends a real window. The cycles ended sooner only where they repeated exactly, or were very slow to integrate. Any others are marked as still changing if their deposit varied by over 5% plus 0.005 atoms a nm² in the last 30, unless they swing. A swing's mean can depend on the time steps. The metal and each calculated compound of the film's two elements can grow, with no barrier to nucleation or to mixing, though a bare metal atom reaches a compound only through its pure solid, and one atomic layer of the earlier film can react in each cycle, or in the whole of a reactant's run by itself. Many windows rest on that depth. Bare foreign adatoms that are under 1e-20 a site name no solid, unless the face also holds islands of them, or bare carbon chains.", "crowding": "A fragment's binding weakens as in DFT's layers of it, or of one with the same two or more atoms other than H, and steeply beyond the densest, which a small cell can make too sharp for a large ligand. Any other, and NH3, is raised by the layer's spreading pressure times its van der Waals footprint, and if it's volatile by at most its binding. Any attraction in DFT's layers is left out, unless single atoms gather into islands. A gas with a calculated vapour pressure counts as volatile above 1e-4 Pa, a sharp switch that can itself start or stop the growth. Only this cycle's own layers lend their curves, so another cycle on this face may crowd the same fragment differently. A molecule that may lie on top of the layer takes almost no room, so one that evaporates slowly can pile up past a layer. A metal complex's saddle is raised as its reactants are, and any other by the mean of its two sides. There are no hydrogen bonds between unlike species, so NH3 and H2O are hindered too much. In 5678 of our rev-vdW-DF2 calculations of a fragment or a saddle in a layer of another, made after this rule was chosen, the mean rise was 0.52 eV, and 0.80 eV by this rule, whose mean error was 0.50 eV (77% of the rises' mean size). 40% of those layers were of O, CO, Cl or F, and 75% on pure metals. A full layer can jam, since a step's products need their whole size in it, which can give a false lack of growth. Growth can be very sensitive to those sizes: making one residue 7% smaller cut one cycle's a hundredfold, and giving fragments that differ only in H their own sizes, in place of one, moved some onsets by over 200 K, in several functionals alike. The model also assumes that H crowds only H, that bare metal atoms crowd only each other, that a co-reactant's own O, N, halogen, Si, B, Al or Zn species crowd only each other (but for O beside a halide or oxide precursor), and that all the rest crowd each other. In DFT's layers those groups do crowd each other. The assumption stands in for a real layer's defects and for reactions on top of it, so the groups' amounts can add up to more than a real face holds. One further run has a single group. Where a layer was calculated in two cells, and its lone fragment binds more strongly in the wider one than in the narrower, that gain is left out, as is any smaller repulsion."}, "checks_against_measurements": ["This model missed our pass mark against published processes (70% of each outcome right, and temperatures within 50 K, better than guessing their median and 75% in order). So did an earlier version, whose cases guided its changes. It ran at its own doses, on flat faces, and is fitted to no case, but wasn't built blind to any. Growth counted, self-limited or not, at any temperature that the paper tried, unless one foreign solid stayed favoured. The figures are rev-vdW-DF2's. Its new cases are too few for a pass. Of 6 processes that grew the metal, it grew it in 3, but all of those are just old cases with one more dose. In 6 that grew an oxide or a nitride, it grew no metal, but nothing else either. For 7 precursors, its temperatures of decomposition were a mean 219 K from the published ones (42% of the absolute temperature; +162 K with its sign), or 120 K (23%; +40 K) if their carbon can become graphite, against 85 K for guessing their median. Many of the published ones are only upper bounds, and one is disputed. On the old cases, which are no test of the changes, it grew the metal in 19 of the 24 that did (RPBE in 4, and rev-vdW-DF2 in 2 if every adsorbate crowds every other), and wrongly in 3 of the 11 that didn't. It was off by 78 K (16%; +58 K) in 18 lowest reported temperatures of growth, against 47 K for guessing, and by 267 K (50%; +255 K) in 8 of decomposition, or 126 K (24%; +37 K) with graphite, against 86 K. Temperatures outside 50 to 650 °C count as those ends, and without graphite 9 of the 15 precursors didn't decompose below 650 °C. Most of the processes that grew the metal burn the ligands of Ru, Rh or Ir, and none confirms the model's growth from a chloride, or of a silicide or an aluminide.", "Against the tabulated enthalpies of 26 whole reactions of 12 precursors (halides, carbonyls and RuO₄), for each molecule of precursor, the mean absolute error was 1.57 eV (47% of the mean size) in rev-vdW-DF2, 1.59 (47%) in r²SCAN+rVV10, 1.94 (57%) in optB88-vdW and 1.76 (52%) in RPBE. Every one was too far uphill in every method, so the methods' spread doesn't show this error. VASP repeated three of them in all but RPBE, and was a further 0.05 to 0.36 eV uphill (2% to 13% of the error). In rev-vdW-DF2, 93 differences between them of over 0.3 eV (5.1 on average) were 15% off, and 95% had the right sign. So rev-vdW-DF2 missed our pass mark (0.5 eV and 15%). For 3 that burn two precursors' ligands, the mean absolute error was 5.53 eV (8.9% of the mean size) in rev-vdW-DF2, 4.46 (7.1%) in r²SCAN+rVV10, 5.67 (9.1%) in optB88-vdW and 4.88 (7.8%) in RPBE. So rev-vdW-DF2 missed our pass mark (the same).", "Against 15 barriers of small molecules on Ru, Rh, Ir and NiAl, derived from measurements (three are those of functionals that match molecular beams, one of them RPBE), the mean absolute error was 0.41 eV (46% of the mean size) in rev-vdW-DF2, 0.50 (55%) in r²SCAN+rVV10, 0.35 (39%) in optB88-vdW and 0.16 (18%) in RPBE. On average rev-vdW-DF2 put the 7 from the gas 0.56 eV (77%) too low, the 5 splittings on the surface 0.29 eV (31%) too low and the 3 recombinations 0.28 eV (22%) too high. In rev-vdW-DF2, 29 differences between them of over 0.2 eV (0.87 on average) were 58% off, and 86% had the right sign. So rev-vdW-DF2 missed our pass mark (0.2 eV and 25%, with differences under 50% off and 85% right in sign). RPBE met it. Trends between faces are barely tested. No measured case had a halogen, a precursor or a large ligand, or was on Mo or a silicide.", "Against 9 binding energies of H, O and small molecules on Ru, Rh and Ir, derived from measurements, the mean absolute error was 0.33 eV (29% of the mean size) in rev-vdW-DF2, 0.49 (43%) in r²SCAN+rVV10, 0.33 (29%) in optB88-vdW and 0.29 (25%) in RPBE. In rev-vdW-DF2, all of them were too strong. RPBE's error is mostly that of NH₃ and two alkanes, which it binds too weakly or not at all. In rev-vdW-DF2, 7 differences between them of over 0.2 eV (0.61 on average) were 25% off, and 100% had the right sign. So rev-vdW-DF2 missed our pass mark (0.2 eV and 25%, with differences under 50% off and 85% right in sign). Trends between faces are barely tested. No measured case had a halogen, a precursor or a large ligand, or was on Mo or a compound."], "this_network": {"fragments": 87, "steps": {"with a saddle": 132, "with no saddle on their lowest proposed path": 2, "with an estimated top": 2, "dropped, since a fragment of theirs falls apart by itself": 1}, "layers": 20}, "how_steps_are_given": "Each functional's list is the reaction energy and the barrier (electronic, in eV), and log10 of the rate constant per second at 200, 300 and 400 °C. All are for the bare face, and count from reactants that lie apart, so crowding changes them. A rate is the constant times each reactant's coverage, and a landing's is for one site at its dose's pressure. The bonds and the prefactor are rev-vdW-DF2's, and the prefactor goes with the electronic barrier at 300 °C. The lists of fastest steps rank only scissions, chosen transfers and desorption, and not additions or most other reverse steps, which may be faster.", "cycle": {"simulation": "rev-vdW-DF2's at 50 °C", "outcome": "self-limited growth, off the film's composition, with solid C favoured", "its last cycle's balance for each Ni atom, to two figures, without traces but with side reactions, which an endless supply of gas can make huge": "Ni(dmap)2(g) + 1.9 AlH(CH3)2(g) → Ni(s) + 1.9 Al(dmap)(CH3)2(g) + 0.089 Hdmap(g) + 0.92 H2(g)", "route": "One closed route along that cycle's net flows, for one unit of Ni. Others run beside it, so its net reaction needn't be the balance.", "net": {"reaction": "Ni(dmap)2(g) + 2 AlH(CH3)2(g) → Ni(s) + 2 Al(dmap)(CH3)2(g) + H2(g)", "electronic energy, and free energy at 200, 300 and 400 °C with each gas at 1 bar, in eV": {"rev-vdW-DF2": [-4.97, -4.6, -4.55, -4.49], "r²SCAN+rVV10": [-5.17, -4.8, -4.75, -4.69], "optB88-vdW": [-4.96, -4.6, -4.54, -4.49], "RPBE": [-4.6, -4.24, -4.18, -4.12]}, "agreement": "The functionals agree on the sign at 300 °C, where they differ by up to 0.57 eV, or 13% of its mean size.", "by_other_methods": {"about": "Enthalpy at 298 K, partly from measurement. The gases and the solid's free atoms are in each method, in Gaussians, with rev-vdW-DF2's vibrations. The atoms condense by their elements' measured enthalpies of sublimation (CRC Handbook, 2000), and a compound forms from its elements in rev-vdW-DF2. It has no spin–orbit coupling, whose lowering of a heavy atom would put deposition further downhill. No rate or simulation uses it. Against the tabulated enthalpies of 12 reductions of gaseous halides and oxides by H₂, the mean absolute error was 0.46 eV (20% of the mean size) in ωB97M-V, 0.55 (23%) in ωB97M(2) and 0.35 (15%) in CCSD(T). So ωB97M-V missed our pass mark (0.5 eV and 15%). On the 26 reactions by which the slabs' methods were checked, the mean absolute error was 0.72 eV (21% of the mean size) in ωB97M-V, 0.85 (25%) in ωB97M(2) and 0.32 (9.4%) in CCSD(T). On the 3 that burn ligands, the mean absolute error was 1.68 eV (2.7% of the mean size) in ωB97M-V, 1.68 (2.7%) in ωB97M(2) and 0.32 (2.1%) in CCSD(T) (on the 1 that gave a value). No scored case had Rh or Ir. The double hybrid ωB97M(2) can break down on Ni and Co complexes: it gives 4.0 eV for Ni(CO)4 → Ni + 4 CO, over twice CCSD(T)'s 1.9. No scored case had Co.", "enthalpy_at_25_°C_eV": {"CCSD(T)": -4.68, "ωB97M-V": -5.34, "ωB97M(2)": -4.35}}}, "doses": [{"dose": "Ni(dmap)2", "sum": "Ni(dmap)2(g) → Ni(s) + 2 dmap*", "steps": [{"step": "Ni(dmap)2(g) → Ni(dmap)2*", "rev-vdW-DF2": [-2.03, 0.0, 3.7, 3.7, 3.6], "r²SCAN+rVV10": [-2.5, 0.0, 3.7, 3.7, 3.6], "optB88-vdW": [-2.34, 0.0, 3.7, 3.7, 3.6], "RPBE": [-0.29, 0.0, 1.4, 1.1, 0.9]}, {"step": "Ni(dmap)2* → Ni(dmap)* + dmap*", "note": "Its top is the highest of several saddles.", "rev-vdW-DF2": [-1.38, 4.5, 5.8, 6.8], "r²SCAN+rVV10": [-0.97, 1.1, 0.6, 2.6, 4.0], "optB88-vdW": [-1.29, 0.79, 3.9, 5.3, 6.3], "RPBE": [-1.08, 0.78, 4.0, 5.4, 6.5], "bonds_at_the_saddle": "Ni–O 1.93 Å", "log10_prefactor": 12.3}, {"step": "Ni(dmap)* → Ni* + dmap*", "rev-vdW-DF2": [0.48, 0.83, 4.9, 6.4, 7.4], "r²SCAN+rVV10": [0.64, 0.94, 3.7, 5.4, 6.6], "optB88-vdW": [0.46, 0.81, 5.1, 6.5, 7.5], "RPBE": [0.75, 0.94, 3.7, 5.4, 6.6], "bonds_at_the_saddle": "Ni–N 2.71 Å", "log10_prefactor": 13.7}, {"step": "Ni* → Ni(s)", "reaction_energy_eV": {"rev-vdW-DF2": -0.96, "r²SCAN+rVV10": -1.2, "optB88-vdW": -0.92, "RPBE": -0.87}}]}, {"dose": "AlH(CH3)2", "sum": "2 AlH(CH3)2(g) + 2 dmap* → 2 Al(dmap)(CH3)2(g) + H2(g)", "steps": [{"step": "AlH(CH3)2(g) → AlH(CH3)2*", "times": "2", "rev-vdW-DF2": [-1.78, 0.0, 3.7, 4.8, 4.9], "r²SCAN+rVV10": [-2.09, 0.0, 2.7, 4.1, 4.8], "optB88-vdW": [-1.72, 0.0, 3.6, 4.7, 4.9], "RPBE": [-1.06, 0.0, 4.6, 5.0, 4.9]}, {"step": "AlH(CH3)2* → Al(CH3)2* + H*", "times": "2", "rev-vdW-DF2": [-0.1, 0.06, 12.9, 13.0, 13.1], "r²SCAN+rVV10": [-0.14, 0.05, 13.0, 13.1, 13.1], "optB88-vdW": [-0.07, 0.08, 12.7, 12.8, 12.9], "RPBE": [-0.11, 0.06, 13.0, 13.1, 13.1], "bonds_at_the_saddle": "Al–H 2.54 Å", "log10_prefactor": 13.6}, {"step": "Al(CH3)2* + dmap* → Al(dmap)(CH3)2*", "times": "2", "note": "Its top is the highest of several saddles.", "rev-vdW-DF2": [-0.39, 3.2, 4.9, 6.0], "r²SCAN+rVV10": [-0.33, 0.94, 2.7, 4.4, 5.7], "optB88-vdW": [-0.46, 0.87, 3.5, 5.1, 6.2], "RPBE": [-0.33, 0.75, 4.8, 6.1, 7.1], "bonds_at_the_saddle": "Al–N 4.07 Å", "log10_prefactor": 12.7}, {"step": "Al(dmap)(CH3)2* → Al(dmap)(CH3)2(g)", "times": "2", "rev-vdW-DF2": [1.43, 1.43, 3.8, 6.3, 8.0], "r²SCAN+rVV10": [1.53, 1.53, 2.7, 5.4, 7.3], "optB88-vdW": [1.56, 1.56, 2.4, 5.1, 7.0], "RPBE": [-0.23, 0.0, 13.0, 13.1, 13.1], "log10_prefactor": 18.9}, {"step": "2 H* → H2*", "note": "Its top is the highest of several saddles.", "rev-vdW-DF2": [0.57, 0.78, 5.4, 6.9, 7.9], "r²SCAN+rVV10": [0.86, 0.87, 4.4, 6.1, 7.3], "optB88-vdW": [0.44, 0.78, 5.5, 7.0, 8.0], "RPBE": [0.36, 0.74, 5.8, 7.3, 8.3], "bonds_at_the_saddle": "H–H 1.26 Å", "log10_prefactor": 13.8}, {"step": "H2* → H2(g)", "rev-vdW-DF2": [0.04, 0.04, 11.8, 11.7, 11.6], "r²SCAN+rVV10": [0.04, 0.04, 11.8, 11.7, 11.6], "optB88-vdW": [0.05, 0.05, 11.6, 11.6, 11.5], "RPBE": [-0.01, 0.0, 12.3, 12.1, 11.9], "log10_prefactor": 12.0}]}]}, "competing_reactions": {"fastest_steps_of_each_reactant_and_ligand": {"Ni(dmap)2*": [{"step": "Ni(dmap)2* + H* → Ni(dmap)* + Hdmap*", "note": "Its top isn't a converged saddle, but is held where a learned potential's was.", "rev-vdW-DF2": [-0.63, 0.47, 9.6, 10.4, 10.9], "r²SCAN+rVV10": [-0.05, 1.07, 3.1, 5.0, 6.4], "optB88-vdW": [-0.51, 0.57, 8.5, 9.4, 10.1], "RPBE": [-0.94, 0.54, 8.9, 9.8, 10.4], "log10_prefactor": 14.5}, {"step": "Ni(dmap)2* → Ni(dmap)* + dmap*", "values": "as above"}, {"step": "Ni(dmap)2* → Ni(CH3N(CH3)CH2C(CH3)O)(dmap)* + H*", "rev-vdW-DF2": [-0.59, 1.31, 0.3, 2.4, 4.0], "r²SCAN+rVV10": [-0.41, 1.27, 0.7, 2.8, 4.3], "optB88-vdW": [-0.4, 1.44, -1.0, 1.4, 3.1], "RPBE": [0.15, 1.71, -3.9, -1.0, 1.0], "bonds_at_the_saddle": "C–H 1.67 Å", "log10_prefactor": 14.0}, {"step": "Ni(dmap)2* → Ni(dmap)2(g)", "rev-vdW-DF2": [2.03, 2.03, -3.2, 0.3, 2.8], "r²SCAN+rVV10": [2.5, 2.5, -8.2, -3.8, -0.7], "optB88-vdW": [2.34, 2.34, -6.5, -2.4, 0.5], "RPBE": [0.29, 0.29, 13.0, 13.1, 13.1], "log10_prefactor": 18.2}], "AlH(CH3)2*": [{"step": "AlH(CH3)2* → Al(CH3)2* + H*", "values": "as above"}, {"step": "AlH(CH3)2* → AlH(CH3)* + CH3*", "rev-vdW-DF2": [0.28, 0.39, 8.0, 8.7, 9.2], "r²SCAN+rVV10": [0.11, 0.31, 8.8, 9.3, 9.7], "optB88-vdW": [0.39, 0.43, 7.5, 8.3, 8.8], "RPBE": [0.39, 0.53, 6.5, 7.4, 8.1], "bonds_at_the_saddle": "Al–C 2.99 Å", "log10_prefactor": 12.1}, {"step": "AlH(CH3)2* → AlH(CH3)2(g)", "rev-vdW-DF2": [1.78, 1.78, -1.3, 1.8, 4.0], "r²SCAN+rVV10": [2.09, 2.09, -4.5, -0.8, 1.7], "optB88-vdW": [1.72, 1.72, -0.7, 2.3, 4.5], "RPBE": [1.06, 1.06, 6.4, 8.2, 9.4], "log10_prefactor": 17.5}], "dmap*": [{"step": "dmap* → CH3N(CH3)CH2C(CH3)O* + H*", "rev-vdW-DF2": [0.56, 1.2, 1.7, 3.6, 5.0], "r²SCAN+rVV10": [0.49, 1.2, 1.7, 3.7, 5.1], "optB88-vdW": [0.65, 1.3, 0.6, 2.8, 4.3], "RPBE": [0.83, 1.3, 0.6, 2.8, 4.3], "bonds_at_the_saddle": "C–H 1.73 Å", "log10_prefactor": 14.2}], "CH3*": [{"step": "CH3* → CH2* + H*", "rev-vdW-DF2": [0.4, 0.87, 5.1, 6.5, 7.5], "r²SCAN+rVV10": [0.36, 5.0, 6.4, 7.5], "optB88-vdW": [0.43, 0.92, 4.6, 6.1, 7.2], "RPBE": [0.53, 0.96, 4.2, 5.8, 6.9], "bonds_at_the_saddle": "C–H 1.88 Å", "log10_prefactor": 14.2}, {"step": "CH3* → CH3(g)", "rev-vdW-DF2": [1.69, 1.69, -0.5, 2.4, 4.4], "r²SCAN+rVV10": [1.69, 1.69, -0.6, 2.4, 4.4], "optB88-vdW": [1.59, 1.59, 0.5, 3.3, 5.2], "RPBE": [1.12, 1.12, 5.5, 7.4, 8.7], "log10_prefactor": 17.2}]}, "the_precursor_alone": {"about": "One dose and purge of the precursor on the clean face at 400 °C, in rev-vdW-DF2's simulation.", "gases_given_off_less_taken_up_per_nm2": {"CH3N(CH3)CH2C(CH3)O(g)": 17000, "Ni(dmap)2(g)": -16000, "Hdmap(g)": 15000, "H2(g)": 1200, "CH3NCH2(g)": 7.0, "CH3CCH(g)": 6.4, "C2H2(g)": 1.8}, "left_on_each_nm2": {"O*": 7.7, "C2*": 0.39}, "one_of_its_routes": "Ni(dmap)2(g) → Ni(s) + Hdmap(g) + CH3N(CH3)CH2C(CH3)O(g)", "steps": [{"step": "Ni(dmap)2(g) → Ni(dmap)2*", "values": "as above"}, {"step": "Ni(dmap)2* + H* → Ni(dmap)* + Hdmap*", "values": "as above"}, {"step": "Ni(dmap)* → Ni* + dmap*", "values": "as above"}, {"step": "Hdmap* → Hdmap(g)", "rev-vdW-DF2": [8.4, 9.7], "r²SCAN+rVV10": [1.21, 1.21, 5.3, 7.4, 8.8], "optB88-vdW": [1.22, 1.22, 5.2, 7.3, 8.8], "RPBE": [13.1, 13.1], "log10_prefactor": 18.0}, {"step": "dmap* → CH3N(CH3)CH2C(CH3)O* + H*", "values": "as above"}, {"step": "CH3N(CH3)CH2C(CH3)O* → CH3N(CH3)CH2C(CH3)O(g)", "rev-vdW-DF2": [1.59, 1.59, 4.2, 7.0, 8.9], "r²SCAN+rVV10": [1.77, 1.77, 2.3, 5.4, 7.6], "optB88-vdW": [6.0, 8.1], "RPBE": [-0.18, 0.0, 13.1, 13.1]}, {"step": "Ni* → Ni(s)", "values": "as above"}]}, "by_thermodynamics": {"about": "Each reactant's most favourable overall reaction by itself or with the film, whatever its rate, among the calculated solids and this network's gases, by rev-vdW-DF2's free energy at 300 °C.", "Ni(dmap)2": {"reaction": "59/6 NiAl(s) + Ni(dmap)2(g) → 13/6 Ni5Al3(s) + 2/3 Al2O3(s) + 2 AlN(s) + 4 C(s) + 6 CH4(g)", "electronic energy, and free energy at 200, 300 and 400 °C with each gas at 1 bar, in eV": {"rev-vdW-DF2": [-13.18, -16.65, -17.25, -17.84], "r²SCAN+rVV10": [-13.57, -17.03, -17.64, -18.23], "optB88-vdW": [-14.14, -17.61, -18.21, -18.8], "RPBE": [-12.12, -15.58, -16.19, -16.78]}, "agreement": "The functionals agree on the sign at 300 °C, where they differ by up to 2.02 eV, or 12% of its mean size."}, "AlH(CH3)2": {"reaction": "2 NiAl(s) + AlH(CH3)2(g) → Ni2Al3(s) + 1/4 C(s) + 7/4 CH4(g)", "electronic energy, and free energy at 200, 300 and 400 °C with each gas at 1 bar, in eV": {"rev-vdW-DF2": [-2.04, -1.97, -1.98, -1.99], "r²SCAN+rVV10": [-2.14, -2.07, -2.08, -2.09], "optB88-vdW": [-1.98, -1.91, -1.92, -1.93], "RPBE": [-1.93, -1.87, -1.88, -1.88]}, "agreement": "The functionals agree on the sign at 300 °C, where they differ by up to 0.20 eV, or 10% of its mean size."}}, "decomposition_in_the_gas": {"method": "Single points in Gaussian bases in our DFT code, on PBE0-D3(BJ) structures, for the single steps that a search with the learned potential OrbMol-v2 found likeliest. Saddles have transition-state theory's rates, and bonds that break without one a ceiling, from rejoining at every collision. The rates are for 10 Pa of the vapour in 100 Pa of N2, and are forward ones alone, so less is lost where the products rejoin. Surfaces, chains and routes of several steps aren't counted, and can be far faster. Against 5 measured rates of silanes' and aluminium alkyls' eliminations at high pressure, the rates were off by a mean factor of 18.1 in ωB97M-V, 19.8 in PBE0-D3(BJ) and 86.0 in r²SCAN-D4. As free-energy barriers, in ωB97M-V, 8 differences between them of over 0.2 eV (0.68 on average) were 29% off, and 100% had the right sign. So ωB97M-V missed our pass mark (tenfold, with differences under 50% off and 85% right in sign). No transition metal's rate was checked, nor the slowing at low pressure. These rates aren't in the simulation.", "Ni(dmap)2": {"fastest_at_400_°C": "Ni(dmap)2 → NiH(dmap) + CH3N(CH3)CH2C(CH3)O", "doubts": ["Some of these results are doubtful; see the notes after them."], "log10 of the calculated channels' forward rate per second at 200, 300 and 400 °C": {"ωB97M-V": [-4.7, -1.4, 0.9], "PBE0-D3(BJ)": [-3.3, -0.3, 1.9], "r²SCAN-D4": [-3.3, 0.2, 2.5], "ωB97M(2)": [-8.7, -3.2, 0.1], "CCSD(T)": [-6.8, -1.6, 0.8]}, "notes_on_the_results": {"doubts": ["The total lacks Ni(dmap)2 → Ni(dmap)(CH3) + CH3N(CH3)CH2CHO, which has no rate but may be faster.", "The fastest channel, Ni(dmap)2 → NiH(dmap) + CH3N(CH3)CH2C(CH3)O, needs a change of spin, so its real rate may be lower by many powers of ten.", "ωB97M-V's energy of Ni(dmap)2 → NiH(dmap) + CH3N(CH3)CH2C(CH3)O is 44 kJ/mol below CCSD(T)'s 293 (both electronic), so the main value is unsure.", "The energy of Ni(dmap)2 → NiH(dmap) + CH3N(CH3)CH2C(CH3)O by ωB97M(2) lies 49 kJ/mol outside the other functionals' 243 to 262 (all electronic). Either side may be wrong."]}}, "AlH(CH3)2": {"fastest_at_400_°C": "AlH(CH3)2 → AlH(CH3) + CH3", "log10 of a ceiling on the calculated channels' forward rate per second at 200, 300 and 400 °C": {"ωB97M-V": [-20.9, -14.0, -9.5], "PBE0-D3(BJ)": [-19.9, -12.5, -7.8], "r²SCAN-D4": [-18.8, -11.5, -6.9], "ωB97M(2)": [-21.1, -13.9, -9.3], "CCSD(T)": [-20.2, -13.2, -8.7]}, "notes_on_the_results": {"doubts": ["The splitting of Al2H2(CH3)4 or Al3H3(CH3)6 isn't counted as decomposition. In ωB97M-V, under 0.1% of the formula units in 10 Pa are single AlH(CH3)2 at 100 °C, and 99.9% at 400 °C. The total lacks their reactions with each other, and the oligomers' own channels."]}}}}, "simulated_growth": {"about": "Simulated every 25 °C. Growth is the metal's atoms a nm² in the last cycle, and counts from 0.15. It's unlimited, as in chemical vapour deposition, if it's over 30 or if a dose of the precursor by itself still deposits over a quarter as much after 200 to 1,900 s of it, on the shared steps, which lack any traps or routes that this cycle's add. That deposit may then still be changing, by tenfold or more. What one reactant deposits otherwise is named at about that share, and etching is a net loss of the metal. Such rates assume an endless supply of gas. Self-limited growth needn't be saturated, since the cycle may clear the residues that stop a reactant by itself. A window is where growth is self-limited, the metal's share of the deposit is within 9 at.% of the film's, the precursor doesn't go on depositing with its residues, and no foreign solid is named. One is named only if it's favoured at the end of every dose (in unlimited growth, of the precursor's), among the elements and the incomplete set of compounds, nearly all binary, that were calculated. The face also has to hold over one atom a nm² of each of its foreign elements, even if only in whole ligands, so a solid may be favoured within a window too. Of several, the one that gains most for each of its atoms is named, though another may be more stable. All four functionals put every checked deposition from a halide, a carbonyl or RuO4 too far uphill, by about half of its enthalpy's mean size, so a lack of growth, or etching, may be false even where they agree.", "doubt": "Any metal from the precursor by itself grows at this compound face's rates, though it would soon cover the face, so such growth may be false. The precursor's carbon has no sink in the model's main runs, so any that stays shuts the face, and limits the growth by assumption. A lack of deposition by the precursor alone, or a window's upper end, is therefore no sign that it's stable. In the other limit, if its carbon can also become graphite with no barrier, which may be too easy, the precursor alone first goes on depositing at 75 °C in rev-vdW-DF2. Only bare C atoms and chains become graphite, so any other fragments can jam the face, and delay that by over 100 K. Near or below the simulated amounts of Al(CH3)*, DFT's layers rebuild the face or react, so their saturation is unsure, and a real face may go on reacting.", "rev-vdW-DF2": {"°C": [100, 150, 200, 250, 300, 350, 400], "Ni in a cycle": [0, 0], "Al in a cycle": [0, 0, 0.078, 1.8, 190, 1300], "atoms from AlH(CH3)2 alone, in one dose after a long exposure of the clean face": [0, 0, 0, 190, 1400], "still_changing_in_the_last_cycle": "75 and 175 °C", "earlier_cycles_that_did_grow_where_the_last_doesn't,_if_ten_or_more": {"125 °C": 11}, "C left in broken ligands by its first dose": [0, 5.5, 4.1, 3.5]}, "r²SCAN+rVV10": {"°C": [100, 150, 200, 250, 300, 350, 400], "Ni in a cycle": [0, 0, 0, 0], "Al in a cycle": [0, 0, 0, 0.35, 4.1, 36], "Ni from the precursor alone, with no sink for its carbon": [0, 0, 0], "atoms from AlH(CH3)2 alone, in one dose after a long exposure of the clean face": [0, 0, 0, 0, 4.0, 36], "still_changing_in_the_last_cycle": "175, 225 and 275 °C", "earlier_cycles_that_did_grow_where_the_last_doesn't,_if_ten_or_more": {"200 °C": 10, "250 °C": 17}, "C left in broken ligands by its first dose": [0.0052, 9.4], "at_300_°C_where_the_cycles_give_no_growth": {"most_limiting_step": "CH3CC* + H* → CH3CCH*, in the dose and purge of AlH(CH3)2. Its barrier on the bare face is 0.98 eV. Made ten times faster both ways, it raises the growth a few cycles later from 1.5e-08 to 8.4e-08, the most of 9 tried that pile up no residue. Over the last 20 of 200 more cycles the mean growth is 1.6e-07 with that haste, and 1.5e-08 without."}}, "optB88-vdW": {"°C": [100, 150, 200, 250, 300, 350, 400], "Ni in a cycle": [0.64], "Al in a cycle": [0, 0, 0.09, 2.0, 24, 160], "atoms from AlH(CH3)2 alone, in one dose after a long exposure of the clean face": [0, 0, 0, 200, 1200], "still_changing_in_the_last_cycle": "100 to 125, 275 to 300 and 400 to 450 °C", "C left in broken ligands by its first dose": [0, 0.87, 5.7, 3.6]}, "RPBE": {"outcomes": {"50 to 325 °C": "no growth of NiAl, with solid C favoured", "350 °C": "no growth of NiAl, with solid C favoured; the co-reactant by itself, from the clean face, goes on depositing its own metal", "375 to 650 °C": "the cycles deposit an excess of the co-reactant's metal, with solid C favoured; the co-reactant by itself, from the clean face, goes on depositing its own metal"}, "°C": [100, 150, 200, 250, 300, 350, 400], "Ni in a cycle": [0, 0, 0, 0, 0, 0, 0], "Al in a cycle": [0, 0, 0, 0, 5.1], "Ni from the precursor alone, with no sink for its carbon": [0, 0, 0, 0, 0, 0, 0], "Ni from the precursor alone, if its residues can form solids, and its carbon graphite, with no barrier": [0, 0, 0, 0, 0, 0, 0], "atoms from AlH(CH3)2 alone, in one dose after a long exposure of the clean face": [0, 0, 0, 0, 0.4, 4.4], "C left in broken ligands by its first dose": [0, 0, 0, 0, 0, 0, 0], "at_350_°C_where_the_cycles_give_no_growth": {"most_limiting_step": "None was found within a few cycles, but making CHC* + H* → C2H2* ten times faster both ways helps later. Over the last 20 of 200 more cycles the mean growth is 1.6e-05 with that haste, and 5.1e-06 without. No other step was followed so long."}}}, "one_simulated_cycle": {"about": "Cycle 100 of rev-vdW-DF2's simulation at 50 °C, on each nm². Only the largest amounts are given.", "doses": [{"dose": "Ni(dmap)2", "gases_given_off_less_taken_up": {"Hdmap(g)": 0.061, "CH3N(CH3)CH2C(CH3)O(g)": 0.018}, "left_after_its_purge": {"CH3CC*": 0.36, "CH3CCH*": 0.16, "Ni*": 0.077}}, {"dose": "AlH(CH3)2", "gases_given_off_less_taken_up": {"AlH(CH3)2(g)": -1.3, "Al(dmap)(CH3)2(g)": 1.3, "H2(g)": 0.64, "CH3N(CH3)CH2C(CH3)O(g)": 0.011}, "left_after_its_purge": {"CH3CC*": 0.36, "CH3CCH*": 0.16, "Ni*": 0.077}, "change_in_solids": {}}]}, "simulated_window_up_to_400_°C": {"rev-vdW-DF2": "none", "r²SCAN+rVV10": "none", "optB88-vdW": "none", "RPBE": "none", "agreement": "No functional has one.", "rev-vdW-DF2, if every adsorbate crowds every other": "none", "self-limited growth, without the window's other conditions": {"rev-vdW-DF2": "50 °C", "r²SCAN+rVV10": "none", "optB88-vdW": "50 to 100 °C", "RPBE": "none"}}}